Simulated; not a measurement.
{"formula": "Zn2MoO4(TeO3)", "space_group": "P2_1", "property": "Bader charges", "method": {"name": "r²SCAN, with Bader's analysis of the density", "program": "our DFT code", "known_error": "In our tests on over 100 crystals, our DFT code's and VASP's mean charges of an element differed by 0.01 e in the median, and by about 0.3 e at most, in perchlorates, where our DFT code's match a calculation with all the electrons."}, "notes": ["Sites are numbered by element in the order of the structure's list, and are given only where an element's atoms differ by 0.05 e or more.", "A Bader charge is not an oxidation state: in a salt it's usually smaller, and in an alloy it also counts how the atoms share the space.", "Our own script averages the atoms' charges, and gives any maximum of the density on a bond between two like atoms of a non-metal or metalloid to those atoms.", "The values leave out spin–orbit coupling.", "The remaining notes are on the crystal's structure and ground state.", "In a wide-gap oxide of Ti, V, Nb, Ta, Mo or W, the gap in r²SCAN is typically 0 to 15% below the measured edge of absorption, by our tests."], "values": {"mean_charges_e": {"Zn": 1.42, "Mo": 2.74, "Te": 2.39, "O": -1.14}, "charges_of_unlike_sites_e": {"Zn1": 1.44, "Zn2": 1.39, "O1": -1.23, "O2": -1.25, "O3": -1.03, "O4": -1.04, "O5": -1.23, "O6": -1.1, "O7": -1.08}, "mean_basin_volumes_Å3": {"Zn": 9.8, "Mo": 10.8, "Te": 18.6, "O": 15.3}}, "structure": {"cell": {"a": 5.163, "b": 8.43, "c": 7.267, "beta": 99.53}, "sites": [["Zn", "2a", 0.0233, 0, 0.2616], ["Zn", "2a", 0.4476, 0.176, 0.9859], ["Mo", "2a", 0.4227, 0.67, 0.4832], ["Te", "2a", 0.0141, 0.8886, 0.8574], ["O", "2a", 0.1882, 0.346, 0.954], ["O", "2a", 0.2057, 0.6972, 0.8689], ["O", "2a", 0.2212, 0.5204, 0.5522], ["O", "2a", 0.2454, 0.8484, 0.4473], ["O", "2a", 0.2522, 0.9891, 0.0487], ["O", "2a", 0.2872, 0.1935, 0.3453], ["O", "2a", 0.4966, 0.1096, 0.7337]], "relaxed_in": "r²SCAN", "starting_structure": "a measured one from the Crystallography Open Database"}, "ground_state": {"method": "r²SCAN", "program": "our DFT code", "energy_above_hull_meV_per_atom": 0, "magnetic_order": "none"}, "run_times": {"this_property": ["Our DFT code, r²SCAN single point with Bader charges (22 atoms, 120 k-points): 16 s on 16 vCPUs (AMD EPYC)."]}}